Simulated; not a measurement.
{"formula": "ZrTiO4", "space_group": "P2/c", "property": "point defect", "of": {"defect": "Zr vacancy"}, "method": {"name": "HSE06 supercell at one k-point, with the atoms held where r²SCAN left them after a search in PBEsol, and corrected for its size", "program": "VASP 6.6.1, with our DFT code for the band gap and the permittivities, and pydefect 0.10.1 for the correction"}, "notes": ["Charges from +4 to −4 were calculated, in a supercell of 96 atoms whose images lie 10.4 Å apart. There, at one mean-value k-point, away from Γ, VASP relaxed 83 defect structures with PBEsol, and then, with r²SCAN, the best at each charge that the defect held. A relaxation stops, often at its first step in the second functional, once it is predicted to gain under 4 meV more in the first or 8 meV in the second, and that gain is counted. One that runs out of steps may have up to 50 meV left. The size correction (after Kumagai and Oba) uses a static permittivity of 20 to 43 by axis.", "At a charge of −2 or above, the vacancy's holes can bond the anions around it in many ways. So further starting structures brought those anions together, or moved one towards the empty site. The most promising new structures, if any, were also relaxed in r²SCAN, and count where it finds them clearly lower. A still lower one isn't ruled out.", "Each charge's spin was chosen at a k-point that splits degenerate levels, and in PBEsol unless another came close there, so a higher one may be the true one. Only the nearest neighbours are listed, so longer bonds may be left out.", "The remaining notes are on the crystal's structure and ground state.", "In a wide-gap oxide of Ti, V, Nb, Ta, Mo or W, the gap in r²SCAN is typically 0 to 15% below the measured edge of absorption, by our tests."], "caution": "Some of these results are doubtful; see the notes after them.", "structure": {"cell": {"a": 4.901, "b": 5.186, "c": 5.047, "beta": 97.34}, "sites": [["Zr", "2e", 0, 0.237, 0.25], ["Ti", "2f", 0.5, 0.6948, 0.25], ["O", "4g", 0.239, 0.0776, 0.5915], ["O", "4g", 0.2558, 0.4355, 0.9941]], "relaxed_in": "r²SCAN", "starting_structure": "a calculated one from the Alexandria database"}, "values": {"host_band_gap_eV": 4.74, "stable_charges": null, "transition_levels": [{"charges": "+4/+3", "above_valence_band_eV": 0.69, "below_conduction_band_eV": 4.05}, {"charges": "+3/+2", "above_valence_band_eV": 0.86, "below_conduction_band_eV": 3.89}, {"charges": "+2/0", "above_valence_band_eV": 1.16, "below_conduction_band_eV": 3.58}, {"charges": "0/-1", "above_valence_band_eV": 1.53, "below_conduction_band_eV": 3.21}, {"charges": "-1/-4", "above_valence_band_eV": null, "below_conduction_band_eV": null}]}, "ground_state": {"method": "r²SCAN", "program": "our DFT code", "energy_above_hull_meV_per_atom": 5, "magnetic_order": "none"}, "notes_on_the_results": {"notes": ["VASP then ran HSE06 on ten of the defect's structures and on the perfect cell, with the atoms held. Those are the states that were stable in r²SCAN or might become so, and the hybrid hasn't tested any other charge. The valence-band top is the perfect cell's highest level, moved by r²SCAN's step from its k-point to the true top, and the gap of 4.7 eV is HSE06's by our DFT code.", "The study in r²SCAN has these doubts. The closed shell at a charge of −2 came out unstable beside a stable open one, from whose structure it wasn't started. So a lower form or spin of it may have been missed, and its energy and levels aren't settled. With the Fermi level at the valence-band top, Ti on Zr's site and a distant vacancy of Ti together may cost less, so there this vacancy may turn into such a pair. The hybrid ran only on its structures, so a level beside a charge of −2 isn't settled here either.", "A hybrid can put a charge's structures and spins in another order than r²SCAN does, and tends to favour bonds between anions. So any other one that r²SCAN had relaxed was to be repeated too, if by r²SCAN's differences of energy it would come within 0.2 eV of being stable in HSE06, or within 0.8 eV where it has more such bonds than r²SCAN's choice. That added four runs, at a charge of +3, +2, +1 and 0. For the charge of +2, a state with one more such bond lies 0.33 eV below the first one that HSE06 ran, and takes its place. r²SCAN had put it about as low as its own choice.", "As the Fermi level rises through the gap, the defect's charge seems to go from +4 to +3, then +2, then 0, then −1, then −4. (+4/+3) lies 0.69 eV above the valence-band top and 4.05 eV below the conduction-band bottom. (+3/+2) lies 0.86 eV above the valence-band top and 3.89 eV below the conduction-band bottom. (+2/0) lies 1.16 eV above the valence-band top and 3.58 eV below the conduction-band bottom. It takes more than one electron at once (negative U), and there the charge +1 lies 0.13 eV higher. (0/−1) lies 1.53 eV above the valence-band top and 3.21 eV below the conduction-band bottom. (−1/−4) isn't settled, and came out 1.73 eV above the valence-band top and 3.01 eV below the conduction-band bottom. It takes more than one electron at once (negative U), and there the charge −2 lies 0.16 eV higher and −3 lies 0.36 eV higher.", "At a charge of −4, its 8 nearest O (at first 2.12 to 2.36 Å away) move about 0.2 Å outwards. At a charge of −1, with one unpaired electron and 89% of the atoms' spin on two O, one O atom nearby moves 1.3 Å, and then has 1 O at 1.34 Å. At a charge of 0, with two unpaired electrons and 89% of the atoms' spin on two O, one O atom nearby moves 1.0 Å towards the site, and then has 1 O at 1.23 Å, while one other O atom moves 0.7 Å towards the site. At a charge of +2, one O atom nearby moves 1.9 Å, into the empty site, and then has 2 O at 1.40 to 1.44 Å, while one other O atom moves 1.4 Å towards the site, and 4 atoms have between them formed 3 O–O bonds of 1.40 to 1.44 Å. At a charge of +3, with one unpaired electron and 75% of the atoms' spin on two O, one O atom nearby moves 2.8 Å, into the empty site, and then has 2 O at 1.39 to 1.47 Å, and 5 atoms have between them formed 3 O–O bonds of 1.39 to 1.47 Å. At a charge of +4, one O atom nearby moves 2.7 Å, into the empty site, and then has 2 O at 1.37 to 1.43 Å, and 5 atoms have between them formed 3 O–O bonds of 1.32 to 1.43 Å.", "At a charge of 0, HSE06 leaves a force of 2.0 eV/Å, net of any in the perfect cell, on an atom, so that state might gain up to some tenths of an eV by relaxing.", "Where this defect's charge is +4, +3, +2 or +1, an atom has left its site, or a carrier lies some way off, so the defect has no clear centre. The size correction's point charge is then put at whichever of several places, among the defect's parts, makes the correction largest. One point charge describes so extended a defect only roughly, so those energies and their levels are less sure.", "The charge +3 is stable by only 0.09 eV, which is within this method's error, so it may not be stable at all. In such a compound of Ti, HSE06's gap may be too wide as well as too narrow, and the levels' depths err with it."], "on_the_method": {"known_error": "This sort of defect wasn't checked systematically, but donors' levels deeper than 0.1 eV were 0.3 eV from measured ones on average, and anion vacancies' 0.5 eV."}}, "run_times": {"this_property": ["Our DFT code, r²SCAN single point (12 atoms, 90 k-points): 8 s on 4 vCPUs (AMD EPYC).", "Our DFT code, HSE06 single point with band energies (12 atoms, 40 k-points, bands at 6 k-points): 50 s on 16 vCPUs (AMD EPYC).", "Our DFT code, r²SCAN single point with band energies (12 atoms, 160 k-points, bands at 4 k-points): 12 s on 4 vCPUs (AMD EPYC).", "Our DFT code, r²SCAN DFPT Γ-point phonons, permittivity and Born charges with their ground state (12 atoms, 90 k-points, further k-points of its own for the field's response): 20 s on 16 vCPUs (AMD EPYC).", "pydefect, finite-size charge corrections, 96 runs: 1 to 5 s each on 4 vCPUs, summing to 4.4 min.", "Its runs, timed or not, include those on the perfect crystal, and the semilocal search for the defect's structures."]}}